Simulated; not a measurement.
{"film": "amorphous In–Ga–Zn oxide (In:Ga:Zn = 2:1:1)", "defect": "an oxygen vacancy", "method": "Plane-wave PAW DFT in VASP 6.6.1, with the potentials In_d, Ga_d_GW, Zn, O and H, at 450 eV, in a periodic amorphous cell of about 72 metal atoms, made self-consistent at the one k-point (¼, ¼, ¼). Each run begins with a rough one in PBEsol, which in a charged cell gives a BRMIX warning, as it starts from neutral atoms. Every run is a single point at a structure that r²SCAN relaxed in our DFT code, in a cell that a learned potential had quenched. A defect's structure is a minimum from a search about one site. It needn't be the lowest there, nor its charge the stable one. The cell has one defect for about 100 O, and a uniform background cancels any charge. Its O are matched to the perfect film's by the least movement, which also names any vacant site, and a distance from the defect is from the nearest of that site and its H. r²SCAN and LAK are meta-GGAs, and HSE06 is a screened hybrid. A shift is a core electron's binding energy, as XPS sees it, less its element's mean in the perfect cell. An initial-state shift has no hole, and is that of the depth of r²SCAN's 1s level, for the metals too. A shift with the hole comes from the cost in total energy of taking an electron from one atom's O 1s, In 3d, Ga 2p or Zn 2p shell and out of the cell, while the valence electrons relax, without spin, and the atoms and the other core electrons are held. That cost less the 1s level's depth is set against its mean over eight O, or two atoms of that metal, drawn at random from the perfect cell, and the difference is added to the initial-state shift. A defect's cell is aligned with the perfect one on the levels of the half of the atoms that lie furthest from the defect. The atoms described are any hydroxyl's O, the nearest metal to any H on metal and, where electrons are trapped, the nearby metal or pair of metals whose spheres gain most s electrons in r²SCAN. Beside an H, those must also match the metals that hold the electrons in our DFT code. If that leaves no O or no metal, the most changed one is added, which is that within 4 Å whose 1s level the defect moves most, up or down. In, Ga and Zn count as bonded to O within 2.65, 2.35 and 2.5 Å, and to H within 2.45, 2.2 and 2.25, and H to O within 1.3. Sites with no such form, which can be most of them, give no value. Two sites that lead to one form count once, and a quantity is over those that have it in all its methods.", "film's_making": "The film is modelled by 8 cubic, periodic and stoichiometric cells of 171 atoms, with no surface and no hydrogen of their own. A learned potential cooled each from a melt, at 10 K/ps from 1,900 to 700 K, at no pressure. r²SCAN relaxed the cells to zero pressure, though a cube keeps a shear stress of about 1 GPa, and aged them: it put a vacancy (neutral, and +2) or a proton at each O, or a hydride beside each metal atom, relaxed, undid that and relaxed again, and kept any form that was over 0.04 eV lower with no O–O or metal–metal bond. A wider search can still find lower ones. A sputtered or ALD film isn't made so, and its structure may differ.", "known_errors": "An initial-state shift can have the wrong sign beside a defect: in our first 450 or so defects, r²SCAN's hole added 0.4 to 1.0 eV at a hydroxyl, and took 0.3 to 1.0 eV from a metal with trapped electrons, 0.2 ± 0.1 from a hydride's metal and 0.1 ± 0.2 from an O beside a vacancy. Beside a charged defect that was alone, with no free carriers, the shifts would be roughly 0.2 eV higher for each positive charge and lower for each negative one, which can be 100% of them, and that isn't added. The few drawn atoms leave the zero of the shifts with a hole unsure by about 0.04 eV, or 8% of a shift of 0.5 eV. In five defects' cells, a cutoff of 600 eV or four k-points moved r²SCAN's shifts by at most 0.01 eV, or 2% of their mean size. Between gases, such shifts were within about 5% of those of PySCF with all electrons, though each metal had only two or three gases. No larger cell was tried, and no second code has repeated a film.", "lab_check": "Against hydroxyls' measured O 1s shifts in eight crystalline hydroxides and oxyhydroxides, r²SCAN's were 14% (0.16 eV) off on average, mostly too small, which passes our bar of 25%. LAK's and HSE06's were 12% off. In amorphous InGaZnO₄, ZnGa₂O₄ and ZnAl₂O₄, seven separations of O 1s from a metal's line, less the same in that metal's own oxide, were 92% (0.23 eV) off in r²SCAN, which misses that bar, though the sources themselves scatter by 0.1 to 0.3 eV. The shifts of metal–metal bonds in GaSe and InSe had the right sign and were 33% too small, but are too few for a test. No shift at a vacancy or a hydride was checked.", "summary_of": "XPS shifts", "density_g/cm³": 6.1, "cells": 8, "the Ga 2p shift of a metal with a share of the trapped electrons at charge 0, with the hole, in eV": {"values": 21, "how_many_of_those_are_of_a_form_that": {"is shallow in r²SCAN, and may ionise in a larger cell": 1}, "mean": {"r²SCAN": -0.28, "LAK": -0.3, "HSE06": -0.3}, "standard_deviation": {"r²SCAN": 0.24, "LAK": 0.26, "HSE06": 0.25}, "least": {"r²SCAN": -0.77, "LAK": -0.82, "HSE06": -0.81}, "most": {"r²SCAN": 0.1, "LAK": 0.14, "HSE06": 0.12}, "mean_by_the_atom's_neighbours,_or_for_a_hydroxyl's_H_by_its_O's": {"3 O (18 values)": {"r²SCAN": -0.32, "LAK": -0.34, "HSE06": -0.33}, "4 O (3 values)": {"r²SCAN": -0.09, "LAK": -0.07}}}, "the Ga 2p shift of the most changed metal within 4 Å at charge +2, with the hole, in eV": {"values": 5, "how_many_of_those_are_of_a_form_that": {"leaves a lasting rearrangement of the film": 3, "lies over another that a wider search found at its site": 2}, "mean": {"r²SCAN": 0.39, "LAK": 0.39, "HSE06": 0.42}, "standard_deviation": {"r²SCAN": 0.44, "LAK": 0.45, "HSE06": 0.47}, "least": {"r²SCAN": -0.14, "LAK": -0.16, "HSE06": -0.15}, "most": {"r²SCAN": 0.94, "LAK": 0.96, "HSE06": 0.98}}, "the In 3d shift of a metal with a share of the trapped electrons at charge 0, with the hole, in eV": {"values": 35, "how_many_of_those_are_of_a_form_that": {"leaves a lasting rearrangement of the film": 7, "is shallow in r²SCAN, and may ionise in a larger cell": 3, "lies over another that a wider search found at its site": 1}, "mean": {"r²SCAN": -0.28, "LAK": -0.3, "HSE06": -0.33}, "standard_deviation": {"r²SCAN": 0.25, "LAK": 0.27, "HSE06": 0.27}, "least": {"r²SCAN": -0.88, "LAK": -0.93, "HSE06": -1.03}, "most": {"r²SCAN": 0.15, "LAK": 0.16}, "mean_by_the_atom's_neighbours,_or_for_a_hydroxyl's_H_by_its_O's": {"3 O (5 values)": {"r²SCAN": -0.26, "LAK": -0.28, "HSE06": -0.29}, "4 O (20 values)": {"r²SCAN": -0.23, "LAK": -0.24, "HSE06": -0.28}, "5 O (10 values)": {"r²SCAN": -0.4, "LAK": -0.42, "HSE06": -0.47}}}, "the In 3d shift of the most changed metal within 4 Å at charge +2, with the hole, in eV": {"values": 17, "how_many_of_those_are_of_a_form_that": {"leaves a lasting rearrangement of the film": 6, "lies over another that a wider search found at its site": 1}, "mean": {"r²SCAN": 0.4, "LAK": 0.41, "HSE06": 0.45}, "standard_deviation": {"r²SCAN": 0.37, "LAK": 0.38, "HSE06": 0.4}, "least": {"r²SCAN": -0.77, "LAK": -0.81, "HSE06": -0.8}, "most": {"r²SCAN": 0.81, "LAK": 0.81, "HSE06": 0.92}, "mean_by_the_atom's_neighbours,_or_for_a_hydroxyl's_H_by_its_O's": {"4 O (6 values)": {"r²SCAN": 0.58, "LAK": 0.57, "HSE06": 0.65}, "5 O (9 values)": {"r²SCAN": 0.38, "LAK": 0.4, "HSE06": 0.43}}}, "the O 1s shift of the most changed O within 4 Å at charge +2, with the hole, in eV": {"values": 34, "how_many_of_those_are_of_a_form_that": {"lies over another that a wider search found at its site": 4, "relaxes to another structure in HSE06": 1, "leaves a lasting rearrangement of the film": 16}, "mean": {"r²SCAN": 0.39, "LAK": 0.4, "HSE06": 0.41}, "standard_deviation": {"r²SCAN": 0.39, "LAK": 0.4, "HSE06": 0.41}, "least": {"r²SCAN": -1.02, "LAK": -1.01, "HSE06": -1.04}, "most": {"r²SCAN": 1.11, "LAK": 1.13, "HSE06": 1.16}, "mean_by_the_atom's_neighbours,_or_for_a_hydroxyl's_H_by_its_O's": {"In2Ga (4 values)": {"r²SCAN": 0.38, "LAK": 0.42, "HSE06": 0.4}, "In2GaZn (4 values)": {"r²SCAN": 0.58, "LAK": 0.58, "HSE06": 0.61}, "In2Zn2 (3 values)": {"r²SCAN": 0.33, "LAK": 0.33, "HSE06": 0.34}, "In3Ga (3 values)": {"r²SCAN": 0.45, "LAK": 0.46, "HSE06": 0.48}, "InGaZn (6 values)": {"r²SCAN": 0.33, "LAK": 0.33, "HSE06": 0.34}}}, "the O 1s shift of the most changed O within 4 Å at charge 0, with the hole, in eV": {"values": 33, "how_many_of_those_are_of_a_form_that": {"leaves a lasting rearrangement of the film": 4, "is shallow in r²SCAN, and may ionise in a larger cell": 3, "lies over another that a wider search found at its site": 1}, "mean": {"r²SCAN": -0.04, "LAK": -0.06, "HSE06": -0.06}, "standard_deviation": {"r²SCAN": 0.36, "LAK": 0.36, "HSE06": 0.37}, "least": {"r²SCAN": -0.72}, "mean_by_the_atom's_neighbours,_or_for_a_hydroxyl's_H_by_its_O's": {"In2Ga (4 values)": {"r²SCAN": -0.12, "LAK": -0.12}, "In2GaZn (6 values)": {"r²SCAN": 0.2, "LAK": 0.17, "HSE06": 0.19}, "In2Zn (4 values)": {"r²SCAN": -0.49, "LAK": -0.5, "HSE06": -0.51}, "In3 (3 values)": {"r²SCAN": -0.3, "LAK": -0.3, "HSE06": -0.32}, "In3Zn (3 values)": {"r²SCAN": -0.1, "LAK": -0.12, "HSE06": -0.12}, "In4 (3 values)": {"r²SCAN": 0.07, "LAK": 0.05, "HSE06": 0.09}, "InGaZn2 (3 values)": {"r²SCAN": 0.14, "HSE06": 0.12}}}, "the Zn 2p shift of a metal with a share of the trapped electrons at charge 0, with the hole, in eV": {"values": 6, "how_many_of_those_are_of_a_form_that": {"is shallow in r²SCAN, and may ionise in a larger cell": 2, "lies over another that a wider search found at its site": 1}, "mean": {"LAK": 0.09, "HSE06": 0.08}, "standard_deviation": {"r²SCAN": 0.33, "LAK": 0.37, "HSE06": 0.36}, "least": {"r²SCAN": -0.31, "LAK": -0.38, "HSE06": -0.42}, "most": {"r²SCAN": 0.5, "LAK": 0.48, "HSE06": 0.48}}, "the Zn 2p shift of the most changed metal within 4 Å at charge +2, with the hole, in eV": {"values": 12, "how_many_of_those_are_of_a_form_that": {"lies over another that a wider search found at its site": 1, "relaxes to another structure in HSE06": 1, "leaves a lasting rearrangement of the film": 7}, "mean": {"r²SCAN": 0.34, "LAK": 0.34, "HSE06": 0.36}, "standard_deviation": {"r²SCAN": 0.28, "LAK": 0.28, "HSE06": 0.3}, "least": {"LAK": -0.12}, "most": {"r²SCAN": 0.99, "LAK": 1.01, "HSE06": 1.06}, "mean_by_the_atom's_neighbours,_or_for_a_hydroxyl's_H_by_its_O's": {"3 O (3 values)": {"HSE06": 0.73}, "4 O (8 values)": {"r²SCAN": 0.22, "LAK": 0.23, "HSE06": 0.24}}}, "the change from the perfect film in the mean initial-state shift of the O within 4 Å of the defect at charge +2, in eV": {"values": 34, "how_many_of_those_are_of_a_form_that": {"lies over another that a wider search found at its site": 4, "relaxes to another structure in HSE06": 1, "leaves a lasting rearrangement of the film": 16}, "mean": {"r²SCAN": 0.17}, "standard_deviation": {"r²SCAN": 0.14}, "least": {"r²SCAN": -0.26}, "most": {"r²SCAN": 0.47}}, "the change from the perfect film in the mean initial-state shift of the O within 4 Å of the defect at charge 0, in eV": {"values": 33, "how_many_of_those_are_of_a_form_that": {"leaves a lasting rearrangement of the film": 4, "is shallow in r²SCAN, and may ionise in a larger cell": 3, "lies over another that a wider search found at its site": 1}, "mean": {"r²SCAN": 0.05}, "standard_deviation": {"r²SCAN": 0.08}, "most": {"r²SCAN": 0.28}}, "the change from the perfect film in the number of the cell's O with an initial-state shift of over +0.8 eV at charge +2": {"values": 34, "how_many_of_those_are_of_a_form_that": {"lies over another that a wider search found at its site": 4, "relaxes to another structure in HSE06": 1, "leaves a lasting rearrangement of the film": 16}, "mean": {"r²SCAN": 1.26}, "standard_deviation": {"r²SCAN": 1.42}, "least": {"r²SCAN": -1.0}, "most": {"r²SCAN": 6.0}}, "the change from the perfect film in the number of the cell's O with an initial-state shift of over +0.8 eV at charge 0": {"values": 33, "how_many_of_those_are_of_a_form_that": {"leaves a lasting rearrangement of the film": 4, "is shallow in r²SCAN, and may ionise in a larger cell": 3, "lies over another that a wider search found at its site": 1}, "mean": {"r²SCAN": 0.12}, "standard_deviation": {"r²SCAN": 0.7}, "least": {"r²SCAN": -1.0}, "most": {"r²SCAN": 2.0}}}